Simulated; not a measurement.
{"formula": "La7Os4C9", "space_group": "C2/m", "property": "electric field gradients and quadrupole couplings", "method": {"name": "r²SCAN", "program": "dft", "known_error": "These runs use's own PAW data, which differ from the ground state's."}, "notes": ["The gradients are for atoms at rest. Vzz is the tensor's principal value of largest size. A coupling is the size of eQVzz/h, for the isotope's tabulated quadrupole moment Q (Stone, IAEA, INDC(NDS)-0833, 2021). A site's number counts its element's sites in the structure's order.", "Spin–orbit coupling is left out, which can move the gradients at and beside Os. In our tests it moved some heavy elements' by next to nothing, and Bi's in Bi₂Se₃ by over half."], "caution": "Some of these results are doubtful; see the notes after them.", "values": {"sites": {"La1": {"Vzz_1e21_V_per_m2": 22.4, "asymmetry": 0.59, "isotope": "139La", "quadrupole_coupling_size_MHz": 112, "highest_NQR_line_MHz": 23.1}, "La2": {"Vzz_1e21_V_per_m2": 10.5, "asymmetry": 0.86, "isotope": "139La", "quadrupole_coupling_size_MHz": 52.4, "highest_NQR_line_MHz": 10.3}, "La3": {"Vzz_1e21_V_per_m2": 22.7, "asymmetry": 0.27, "isotope": "139La", "quadrupole_coupling_size_MHz": 113, "highest_NQR_line_MHz": 24.1}, "La4": {"Vzz_1e21_V_per_m2": 6.37, "asymmetry": 0.09, "isotope": "139La", "quadrupole_coupling_size_MHz": 31.7, "highest_NQR_line_MHz": 6.79}, "Os1": {"Vzz_1e21_V_per_m2": 44.0, "asymmetry": 0.49, "Vzz_axis": "along b", "isotope": "189Os", "quadrupole_coupling_size_MHz": 916, "highest_NQR_line_MHz": 476}, "Os2": {"Vzz_1e21_V_per_m2": -49.4, "asymmetry": 0.79, "Vzz_axis": "towards a neighbouring C", "isotope": "189Os", "quadrupole_coupling_size_MHz": 1027, "highest_NQR_line_MHz": 564}, "C1": {"Vzz_1e21_V_per_m2": -3.46, "asymmetry": 0.21}, "C2": {"Vzz_1e21_V_per_m2": -3.25, "asymmetry": 0.27}, "C3": {"Vzz_1e21_V_per_m2": -4.75, "asymmetry": 0.04}, "C4": {"Vzz_1e21_V_per_m2": -3.52, "asymmetry": 0.41}, "C5": {"Vzz_1e21_V_per_m2": 2.44, "asymmetry": 0.8}}}, "structure": {"cell": {"a": 12.02, "b": 5.44, "c": 11.977, "beta": 110.8}, "sites": [["La", "2a", 0, 0, 0], ["La", "4i", 0.1397, 0, 0.6174], ["La", "4i", 0.1447, 0, 0.3208], ["La", "4i", 0.3725, 0, 0.1561], ["Os", "4i", 0.3589, 0, 0.8588], ["Os", "4i", 0.4348, 0, 0.5721], ["C", "2b", 0, 0.5, 0], ["C", "4i", 0.0809, 0, 0.8208], ["C", "4i", 0.1982, 0, 0.8554], ["C", "4i", 0.3865, 0, 0.7101], ["C", "4i", 0.3931, 0, 0.3888]], "relaxed_in": "r²SCAN", "starting_structure": "a calculated one from the Materials Project"}, "ground_state": {"method": "r²SCAN", "program": "dft", "energy_above_hull_meV_per_atom": 0, "magnetic_order": "none"}, "notes_on_the_results": {"notes": ["By Löwdin's projections in the DFT code, Os1's d orbitals hold 6.68 electrons, and dxy + dx²−y² − (dxz + dyz)/2 − dz² is −0.43, with z along the axis of Vzz; Os2's d orbitals hold 6.72 electrons, and dxy + dx²−y² − (dxz + dyz)/2 − dz² is +0.25, with z along the axis of Vzz. These counts move charge from anions to cations, so they compare only between sites with like neighbours, and to about 0.03 electron. A positive imbalance makes Vzz more positive, but uneven p orbitals, which aren't counted, often outweigh it.", "At La1, La2, La3, La4, C1, C2, C3, C4 and C5, a coarser mesh of k-points may change the gradient by up to a quarter, or by 0.04 × 10²¹ V/m² where it is small.", "We haven't compared a gradient at Os1 and Os2 with measurement, so the known error doesn't cover it.", "Where the asymmetry is near 1, Vzz's sign and axis say little."]}, "run_times": {"this_property": ["r²SCAN single point with electric field gradients (20 atoms, 576 k-points): 56 s on 16 vCPUs (Intel Xeon).", "r²SCAN single point with electric field gradients on a coarser k-mesh as a check (20 atoms, 240 k-points): 2.5 min on 4 vCPUs (Intel Xeon).", "r²SCAN single point (20 atoms, 240 k-points): 29 s on 16 vCPUs (AMD EPYC).", "Together these used 33 vCPU-minutes."]}}